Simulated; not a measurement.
{"formula": "Pd8Pt2Ge", "space_group": "C2/m", "property": "relaxed structure and formation energy", "method": {"name": "r²SCAN", "program": "dft", "known_error": "On alloys and other crystals with few anions or none in our tests, it missed measured formation enthalpies by 0.05 eV per atom and volumes by 1.5% on average. Its competing phases and elements may have used any of our builds. Put on one zero, their energies agreed within 0.13 meV per atom in nine of ten, but about one magnetic run in fifty ended in another state."}, "notes": ["A learned potential took the relaxation's first steps, and DFT finished it. No distortion of lower symmetry was looked for, except any that an order of spins or orbitals brings, so the crystal may be unstable against one.", "The values with spin–orbit coupling rest on a further run, with no atom moved. All the others leave it out.", "The hull is built from a list of measured and predicted phases of these elements, in the same method. Most of those were relaxed by a learned potential and then loosely by DFT, which in a few left the potential's cell as it was.", "In our tests the cohesive energies of 22 transition metals missed by 0.4 eV per atom on average, and a compound carries its elements' errors in proportion.", "The states at the Fermi level are averaged over about 0.1 eV.", "A label such as Pd1 counts that element's sites, in the structure's order.", "The formation energy is relative to fcc Pd (ferromagnetic in r²SCAN, unlike the real metal; the moments lower that metal by about 10 meV per Pd atom), fcc Pt and diamond Ge.", "Our list of phases has no other structure of this formula, so none was compared."], "structure": {"cell": {"a": 14.035, "b": 3.944, "c": 6.119, "beta": 104.97}, "sites": [["Pd", "4i", 0.0893, 0, 0.4419], ["Pd", "4i", 0.1794, 0, 0.9068], ["Pd", "4i", 0.3653, 0, 0.8254], ["Pd", "4i", 0.4558, 0, 0.2706], ["Pt", "4i", 0.2752, 0, 0.3677], ["Ge", "2a", 0, 0, 0]], "relaxed_in": "r²SCAN", "before_relaxation": {"source": "a calculated one from the Alexandria database", "space_group": "C2/m", "cell": {"a": 14.199, "b": 3.97, "c": 6.175, "beta": 104.82}, "sites": [["Pd", "4i", 0.0897, 0, 0.4439], ["Pd", "4i", 0.1797, 0, 0.9081], ["Pd", "4i", 0.3648, 0, 0.8233], ["Pd", "4i", 0.4557, 0, 0.2695], ["Pt", "4i", 0.2752, 0, 0.3677], ["Ge", "2a", 0, 0, 0]]}}, "values": {"formation_energy_eV_per_atom": -0.149, "energy_above_hull_meV_per_atom": 36, "cohesive_energy_eV_per_atom": 4.52, "band_gap_eV": 0.0, "states_at_fermi_level_per_eV_per_atom": 1.15, "unenhanced_sommerfeld_coefficient_mJ_per_K2_per_mol_of_atoms": 2.72, "density_g_per_cm3": 13.34, "volume_Å3_per_atom": 14.87, "magnetic_order": "none", "formation_energy_with_spin_orbit_eV_per_atom": -0.151, "band_gap_with_spin_orbit_eV": 0.0, "states_at_fermi_level_with_spin_orbit_per_eV_per_atom": 1.08, "dimensions_of_bonding": 3, "is_polar": false, "nearest_neighbours_Å": {"Pd–Ge": 2.67, "Pd–Pd": 2.69, "Pd–Pt": 2.75}, "neighbours": {"Pd1": "1 Ge at 2.67 Å, 8 Pd at 2.74 to 2.82 Å and 3 Pt (1 at 2.76 and 2 at 2.78 Å) [cuboctahedron]", "Pd2": "1 Ge at 2.72 Å, 8 Pd at 2.74 to 2.82 Å and 3 Pt (2 at 2.77 and 1 at 2.79 Å) [cuboctahedron]", "Pd3": "7 Pd at 2.69 to 2.78 Å, 2 Ge at 2.75 Å and 3 Pt (1 at 2.76 and 2 at 2.82 Å) [cuboctahedron]", "Pd4": "9 Pd at 2.69 to 2.82 Å, 2 Ge at 2.75 Å and 1 Pt at 2.75 Å [cuboctahedron]", "Pt": "10 Pd at 2.75 to 2.82 Å and 2 Pt at 2.76 Å [cuboctahedron]", "Ge": "12 Pd (2 at 2.67, 2 at 2.72 and 8 at 2.75 Å) [cuboctahedron]"}, "shortest_distances_of_other_pairs_Å": {"Pt–Ge": 3.94, "Ge–Ge": 3.94}, "lowest_mixture_of_other_formulas": [{"formula": "Pd5Ge", "space_group": "C2/m", "share_of_atoms": 0.545, "formation_energy_eV_per_atom": -0.31, "structure_is_from": "the Materials Project"}, {"formula": "Pd5Pt3", "space_group": "R-3m", "share_of_atoms": 0.364, "formation_energy_eV_per_atom": -0.035, "structure_is_from": "Alexandria"}, {"formula": "PdPt", "space_group": "R-3m", "share_of_atoms": 0.091, "formation_energy_eV_per_atom": -0.04, "structure_is_from": "the Materials Project"}], "energy_above_that_mixture_meV_per_atom": 36}, "notes_on_the_results": {"notes": ["No lower state came from starting with parallel or opposed spins."]}, "run_times": {"relaxation_and_ground_state": ["The learned potential PET-MAD, first guess at the structure, which DFT may not use (11 atoms): 14 s on 4 vCPUs (AMD EPYC).", "r²SCAN single point, 4 runs (11 atoms): from 12 s (200 k-points, light settings) to 15 s (72 k-points, spin-polarised) on 4 vCPUs (AMD EPYC), summing to 53 s.", "r²SCAN single point, 18 runs: from 8 s (11 atoms, 200 k-points, spin-polarised, light settings) to 44 s (22 atoms, 120 k-points, spin-polarised, light settings) on 16 vCPUs, summing to 5.1 min.", "r²SCAN relaxation (11 atoms, 225 k-points, 6 steps): 15 s on 16 vCPUs (AMD EPYC).", "r²SCAN single point with band energies (11 atoms, 315 k-points, bands at 372 k-points): 19 s on 16 vCPUs (AMD EPYC).", "r²SCAN single point with density of states (11 atoms, 135 k-points, 1,080-point k-mesh for the density of states): 13 s on 16 vCPUs (AMD EPYC).", "r²SCAN+SOC single point with density of states (11 atoms, 135 k-points, 1,080-point k-mesh for the density of states): 54 s on 16 vCPUs (AMD EPYC).", "Together these used 1.9 vCPU-hours."]}}